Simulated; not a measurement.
{"formula": "C3H6N7NaO2", "space_group": "C2/c", "property": "surface energy and band edges", "of": {"face": "(0 0 1)", "terminations": ["HO (out of H2N2O2), with H (out of H2N2) at 0.52 Å and Na at 0.95 Å beneath it as cut", "HN2 (out of H2N2), with HN2O (out of H2N2O2) at 0.55 Å and C at 0.92 Å beneath it as cut"]}, "method": {"name": "r²SCAN+rVV10 on a slab", "program": "dft"}, "notes": ["The cut isn't flat, but goes round some atoms.", "The cut breaks 2.9 Na–O (2.36 Å) and 1.5 Na–N (2.62 Å) bonds per nm², besides 5.8 H···N (1.79 to 1.95 Å) hydrogen bonds, for the two new faces together.", "The slab's two sides differ, so its energy and stress are their means, and any pair of numbers is in the order of the terminations.", "The slab is bare and stoichiometric. A learned potential (PET-OMat) chose its cut.", "The remaining notes are on the crystal's structure and ground state.", "The gap in r²SCAN+rVV10 is typically 20 to 30% too narrow, by our tests."], "caution": "Some of these results are doubtful; see the notes after them.", "structure": {"cell": {"a": 12.855, "b": 10.727, "c": 12.511, "beta": 119.43}, "sites": [["Na", "4a", 0, 0, 0], ["Na", "4e", 0, 0.0069, 0.25], ["C", "8f", 0.0028, 0.4866, 0.8769], ["C", "8f", 0.1714, 0.3464, 0.7103], ["C", "8f", 0.2117, 0.4558, 0.2291], ["O", "8f", 0.0827, 0.1407, 0.4215], ["O", "8f", 0.0818, 0.1356, 0.9116], ["N", "8f", 0.0509, 0.4002, 0.4018], ["N", "8f", 0.0837, 0.3962, 0.9149], ["N", "8f", 0.1191, 0.4617, 0.6832], ["N", "8f", 0.1687, 0.4226, 0.4585], ["N", "8f", 0.1877, 0.4572, 0.966], ["N", "8f", 0.1868, 0.0164, 0.2194], ["N", "8f", 0.2129, 0.1429, 0.2315], ["H", "8f", 0.0542, 0.2269, 0.4045], ["H", "8f", 0.0831, 0.227, 0.9147], ["H", "8f", 0.1205, 0.2609, 0.6853], ["H", "8f", 0.1663, 0.1102, 0.9583], ["H", "8f", 0.1696, 0.1457, 0.4609], ["H", "8f", 0.1976, 0.356, 0.2215]], "relaxed_in": "r²SCAN+rVV10", "starting_structure": "a measured one from the Crystallography Open Database", "slab": {"atoms": 152, "thickness_A": 21.8, "surface_cell": {"a": 8.37, "b": 8.37, "gamma": 100.3}}}, "values": {"mean_surface_energy_J_per_m2": null, "ionisation_energy_eV": null, "electron_affinity_eV": null}, "ground_state": {"method": "r²SCAN+rVV10", "program": "dft", "energy_above_hull_meV_per_atom": 222, "magnetic_order": "none"}, "notes_on_the_results": {"notes": ["As cut, the slab has an electric field inside, from a polar cut or from charge that passes between its sides, and it wasn't relaxed. Another termination of this face needn't have one. Such a field tilts a slab's levels, and makes its energy depend on its thickness. So its figures are unreliable, and none is given as a value."], "on_the_method": {"known_error": "None applies, since it gives no value."}}, "run_times": {"this_property": ["The learned potential PET-OMat, first guess at the structure, which DFT may not use (76 atoms): 35 s on 4 vCPUs (Intel Xeon).", "The learned potential PET-OMat, screening and relaxations of candidate slabs, 9 runs: from 7 s (at most 128 atoms) to 17 min (at most 200 atoms, 7 faces) on 16 vCPUs, summing to 60 min.", "r²SCAN+rVV10 single point, 29 runs: from 14 s (76 atoms, 30 k-points) to 9.9 min (228 atoms, 35 k-points, cell with vacuum) on 16 vCPUs, summing to 57 min.", "r²SCAN+rVV10 relaxation in a fixed cell, 7 runs (cell with vacuum): from 81 s (152 atoms, 2 k-points, 14 steps) to 6.1 min (152 atoms, 4 k-points, 43 steps) on 16 vCPUs (AMD EPYC), summing to 18 min.", "r²SCAN+rVV10 single point with band energies, 5 runs: from 5 s (76 atoms, 9 k-points, bands at 1 k-point) to 4.0 min (228 atoms, 6 k-points, bands at 17 k-points, cell with vacuum) on 16 vCPUs, summing to 10 min.", "HSE06 single point with band energies (76 atoms, 9 k-points, bands at 1 k-point): 23 s on 16 vCPUs (AMD EPYC).", "HSE06 single point, 3 runs (152 atoms, 2 k-points, cell with vacuum): 94 s to 2.0 min each on 16 vCPUs (AMD EPYC), summing to 5.2 min.", "Together these used 40 vCPU-hours.", "These runs were for 9 cuts of its faces together."]}}